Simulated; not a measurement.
{"formula": "TaTe4I", "space_group": "P-1", "property": "self-trapping of a carrier as a small polaron", "of": {"carrier": "electron"}, "method": {"name": "r²SCAN+rVV10 supercell at one k-point, searched from several distortions in PBEsol, with the carrier's self-interaction avoided by taking its energy from an orbital of the distorted, neutral cell and its forces from a run with a twentieth of it", "program": "VASP 6.6.1, with our DFT code for the permittivities", "known_error": "In 34 cases in oxides and halides, of which only three were free holes, it agreed with measurement on whether a carrier traps itself."}, "notes": ["A starting distortion around a single atom was calculated for Ta, and for no other element.", "Only a few of the crystal's bonds and sites were distorted, so a trap elsewhere isn't ruled out.", "The values leave out spin–orbit coupling."], "caution": "The crystal's structure or ground state is in some doubt; see the notes after the results.", "values": {"trapping_energy_eV": 0.0}, "structure": {"cell": {"a": 6.729, "b": 7.918, "c": 8.568, "alpha": 112.53, "beta": 102.53, "gamma": 101.03}, "sites": [["Ta", "2i", 0.2495, 0.0013, 0.4989], ["Te", "2i", 0.0315, 0.8773, 0.7069], ["Te", "2i", 0.1198, 0.3288, 0.6704], ["Te", "2i", 0.3836, 0.8568, 0.1916], ["Te", "2i", 0.4614, 0.7483, 0.5751], ["I", "2i", 0.2489, 0.4004, 0.0728]], "relaxed_in": "r²SCAN+rVV10", "starting_structure": "a calculated one from the Materials Project"}, "ground_state": {"method": "r²SCAN+rVV10", "program": "our DFT code", "energy_above_hull_meV_per_atom": 0, "magnetic_order": "none"}, "notes_on_the_results": {"notes": ["The supercell has 48 atoms, and its images lie 11.3 Å apart. In that cell, at one mean-value k-point, away from Γ, VASP relaxed two starting distortions with PBEsol, in which none bound the electron, and then the likeliest of them with r²SCAN+rVV10. In r²SCAN+rVV10, at that k-point, the undistorted cell's lowest empty orbital is 90% on Te and 10% on Ta, counting only what lies within spheres about the atoms, which would miss much of it if it is s-like.", "No self-trapped electron was found. From the likeliest starting structure it spread too far to count as localised in both functionals, even when the forces that it exerts on the atoms were artificially increased. So the trapping energy is given as 0. A large polaron, wider than the cell, isn't ruled out.", "The remaining notes are on the crystal's structure and ground state.", "In r²SCAN+rVV10, a gap as narrow as this crystal's is often half the real one, or less."]}, "run_times": {"this_property": ["Our DFT code, r²SCAN single point (12 atoms, 36 k-points): 15 s on 4 vCPUs (AMD EPYC).", "Our DFT code, r²SCAN single point (12 atoms, 120 k-points): 14 s on 16 vCPUs (AMD EPYC).", "Our DFT code, r²SCAN single point with band energies, 3 runs (12 atoms, 72 k-points): from 12 s (bands at 30 k-points) to 35 s (bands at 204 k-points) on 16 vCPUs (AMD EPYC), summing to 64 s.", "Our DFT code, r²SCAN DFPT permittivity and Born charges with their ground state (12 atoms, 36 k-points): 7.5 min on 16 vCPUs (AMD EPYC).", "Our DFT code, r²SCAN DFPT Γ-point phonons with their ground state (12 atoms, 36 k-points): 67 s on 16 vCPUs (AMD EPYC)."]}}